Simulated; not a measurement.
{"formula": "ScPO4", "space_group": "I4_1/amd", "property": "lattice thermal conductivity", "of": {"temperature_K": 300}, "method": {"name": "the phonons' Boltzmann equation with three-phonon, four-phonon and isotope scattering, and wave-like tunnelling between branches, on forces from r²SCAN", "program": "The DFT code, phono3py 4.13 and FourPhonon 1.3, with our own scripts for the force constants", "known_error": "In our test of r²SCAN near 300 K on 44 crystals that are bonded in three dimensions, it lay typically 13% above single crystals' measured values and 50% above polycrystals', and one in ten was off by a factor of 2."}, "notes": ["The crystal is taken as perfectly ordered, and any mixing of its elements on one kind of site, as in a solid solution, would usually lower the conductivity, and greatly if their masses differ widely.", "The conductivity is a mean over directions, for the perfect lattice as it is at 0 K, whether or not that survives to this temperature.", "The force constants were fitted to the forces in 76 randomly displaced supercells, with Born charges found by perturbation theory with r²SCAN.", "The strongest bonds set the cubic forces' share, which says little of a loosely held atom.", "The carriers' medians are weighted by the heat that each mode carries, and that of the free path needn't be the product of the other two. These medians follow whichever modes still carry the heat, so more scattering can raise them.", "Branches are counted from the lowest at each wavevector.", "The phonons' mesh has 686 wavevectors, and a listed mode's share of the heat is that of all its equivalent wavevectors together. The modes nearest Γ also stand for the longer waves that the mesh misses, so their shares, and those of the lowest frequencies, depend on the mesh.", "Tunnelling between branches is in the conductivity, and is left out of the shares of the heat and of the medians.", "The grains' walls are taken to scatter every phonon. The values by axis within one grain have the bulk crystal's tunnelling.", "Wavevectors q are in the reciprocal axes of the conventional cell.", "The remaining notes are on the crystal's structure and ground state.", "The gap in r²SCAN is typically 20 to 30% too narrow, by our tests."], "structure": {"origin_choice": 2, "cell": {"a": 6.591, "c": 5.793}, "sites": [["Sc", "4a", 0, 0.75, 0.125], ["P", "4b", 0, 0.25, 0.375], ["O", "16h", 0, 0.0698, 0.2065]], "relaxed_in": "r²SCAN", "starting_structure": "a measured one from the Crystallography Open Database"}, "values": {"conductivity_W_per_m_K": 17, "conductivity_by_axis_W_per_m_K": {"a": 14, "b": 14, "c": 22}, "isotopically_pure_conductivity_W_per_m_K": 17, "conductivity_in_100_nm_grains_W_per_m_K": 12, "conductivity_by_axis_within_one_100_nm_grain_W_per_m_K": {"a": 9.9, "b": 9.9, "c": 16}, "frequency_below_which_heat_is_carried_in_100_nm_grains_cm-1": {"50%": 153, "90%": 320}, "percent_of_heat_by_the_lowest_three_branches_in_100_nm_grains": 52, "lattice_thermal_diffusivity_mm2_per_s": 6.7, "isochoric_heat_capacity_MJ_per_m3_K": 2.55, "heat_carriers": {"median_free_path_nm": 29, "median_speed_km_per_s": 4.5, "median_lifetime_ps": 5.8, "percent_of_heat_capacity_that_carries_half_the_heat": 2.4}, "frequency_below_which_heat_is_carried_cm-1": {"50%": 126, "90%": 290}, "percent_of_heat_by_frequency_cm-1": {"0 to 50": 12, "50 to 100": 23, "100 to 150": 24, "150 to 200": 13, "200 to 250": 12, "250 to 300": 7, "300 to 350": 3, "350 to 400": 3, "over 400": 3}, "percent_of_heat_by_branch": {"1": 30, "2": 18, "3": 14, "4": 6, "5": 2, "6": 4, "7 to 36": 25}, "modes_that_carry_the_most_heat": [{"branch": 1, "at": "q = (1/7, 0, 0)", "equivalent_wavevectors": 4, "frequency_cm-1": 22, "speed_km_per_s": 3.1, "lifetime_ps": 200, "percent_of_heat": 3.9}, {"branch": 3, "at": "q = (1/7, 0, 1/7)", "equivalent_wavevectors": 8, "frequency_cm-1": 106, "speed_km_per_s": 9.5, "lifetime_ps": 10, "percent_of_heat": 3.5}, {"branch": 1, "at": "q = (1/7, 0, 1/7)", "equivalent_wavevectors": 8, "frequency_cm-1": 49, "speed_km_per_s": 4.8, "lifetime_ps": 29, "percent_of_heat": 2.5}, {"branch": 2, "at": "q = (1/7, 0, 0)", "equivalent_wavevectors": 4, "frequency_cm-1": 38, "speed_km_per_s": 5.3, "lifetime_ps": 40, "percent_of_heat": 2.2}, {"branch": 3, "at": "q = (1/7, 1/7, 1/7)", "equivalent_wavevectors": 8, "frequency_cm-1": 118, "speed_km_per_s": 9.1, "lifetime_ps": 8.1, "percent_of_heat": 2.2}, {"branch": 3, "at": "q = (0, 0, 1/7)", "equivalent_wavevectors": 2, "frequency_cm-1": 87, "speed_km_per_s": 10, "lifetime_ps": 17, "percent_of_heat": 2.2}, {"branch": 3, "at": "q = (1/7, 0, 0)", "equivalent_wavevectors": 4, "frequency_cm-1": 65, "speed_km_per_s": 8.7, "lifetime_ps": 13, "percent_of_heat": 2.0}, {"branch": 4, "at": "q = (2/7, 1/7, 1/7)", "equivalent_wavevectors": 16, "frequency_cm-1": 153, "speed_km_per_s": 7.9, "lifetime_ps": 4.9, "percent_of_heat": 1.6}], "heat_capacity_weighted_anharmonic_linewidth_percent_of_frequency": 1.1, "cubic_forces_at_classical_thermal_displacements_percent_of_harmonic": 13, "four_phonon_percent_of_heat_carrying_phonons_scattering": 7, "tunnelling_percent_of_conductivity": 4}, "ground_state": {"method": "r²SCAN", "program": "dft", "energy_above_hull_meV_per_atom": 0, "magnetic_order": "none"}, "notes_on_the_results": {"notes": ["The conductivity would be 8% higher without four-phonon scattering, and 1% higher in the relaxation-time approximation.", "Our own correction for the longest sound waves, which phono3py's mesh samples poorly, gives 10% of the conductivity.", "Tunnelling isn't calculated again for the mean values without four-phonon scattering, with one isotope of each element and in grains, but is held at 0.64 W/(m K).", "By the fitted force constants, the lowest optical mode at Γ is 127 cm⁻¹, moving the atoms mostly perpendicular to c, with 100% of its kinetic energy on O; and the lowest mode of the waves that double the cell, at the zone-boundary point q = (0, 0, 1), is 114 cm⁻¹, moving the atoms mostly perpendicular to c, with 40% of its kinetic energy on Sc, 39% on O and 21% on P.", "A separate calculation of its harmonic spectrum, by frozen waves, found no imaginary mode at its own wavevectors."]}, "run_times": {"this_property": ["Drawing of randomly displaced supercells: 1 s on 4 vCPUs (AMD EPYC).", "r²SCAN single point, 38 runs: from 8 s (60 atoms, 9 k-points) to 20 s (60 atoms, 12 k-points) on 16 vCPUs (AMD EPYC), summing to 6.6 min.", "r²SCAN single point, 42 runs: from 9 s (36 atoms, 12 k-points) to 23 s (60 atoms, 6 k-points) on 4 vCPUs (AMD EPYC), summing to 12 min.", "r²SCAN DFPT permittivity and Born charges with their ground state (12 atoms, 72 k-points, further k-points of its own for the field's response): 6 s on 4 vCPUs (AMD EPYC).", "phono3py and FourPhonon, phonon Boltzmann transport with three-phonon scattering and randomly sampled four-phonon processes, after a fit of force constants to given forces (12 atoms, 686 three-phonon q-points): 2.8 min on 16 vCPUs (AMD EPYC).", "Together these used 3.3 vCPU-hours."]}}